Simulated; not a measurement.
{"formula": "ZnAs", "space_group": "Pbca", "property": "an insulator's quasiparticle gap, as photoemission measures it", "method": {"name": "a repeat of G₀W₀, starting from the crystal as relaxed in r²SCAN", "program": "VASP 6.6.1", "settings": {"start": "r²SCAN"}, "as_run": ["G₀W₀ was repeated only on a coarser k-mesh and with the smaller bases, with no estimate of the repeat's own error. The corrections for finer meshes and for the largest basis are our DFT code's in both results, and are unchecked."], "by_quantity": ["band gap, least direct gap: G₀W₀ from r²SCAN"], "the_first_calculation_in_general": "One step of many-body perturbation theory corrects a starting functional's band edges for screened exchange and correlation. Excitons, phonons and spin–orbit coupling, which usually lower absorption edges, are left out. Started from r²SCAN it averaged 0.1 eV above 24 simple solids' measured gaps, and started from HSE06 0.3, scattering by 0.2. From r²SCAN, shallow filled d levels left gaps too narrow, by 1.4 eV in CuCl and 0.5 in ZnO, probably partly because our basis is incomplete. Our DFT code calculates the quasiparticle levels. Our own scripts extrapolate them in plane waves and k-points, interpolate the corrections onto the crystal's denser bands, and for heavy atoms may estimate spin–orbit coupling from its effect in r²SCAN."}, "caution": "Some of these results are doubtful; see the notes after them.", "values": {"band_gap_by_G₀W₀_from_r²SCAN_in_eV": 0.9, "least_direct_gap_by_G₀W₀_from_r²SCAN_in_eV": 1.34, "excess_of_the_least_direct_gap_over_the_band_gap_by_G₀W₀_from_r²SCAN_in_eV": 0.45}, "structure": {"cell": {"a": 5.676, "b": 7.24, "c": 7.563}, "sites": [["Zn", "8c", 0.0361, 0.1149, 0.1333], ["As", "8c", 0.1367, 0.5738, 0.8991]], "relaxed_in": "r²SCAN", "starting_structure": "a measured one from the Crystallography Open Database"}, "notes_on_the_results": {"notes": ["VASP repeated G₀W₀ from r²SCAN on the ground state's structure, with its own PAW files, on 2 k-points. A band edge lies off that mesh, so the two codes are taken to differ there as they do on it. VASP also repeated the runs that extrapolate the basis, up to a cutoff of 165 eV in the screening, on a coarse mesh. The corrections for finer meshes and higher cutoffs are our DFT code's.", "Band gap by G₀W₀: 0.90 eV with VASP's runs in place of those of our DFT code, against 0.88 from our DFT code alone. The least direct gap is 1.34 eV, against 1.33.", "G₀W₀ was repeated only on a coarser k-mesh and with the smaller bases, with no estimate of the repeat's own error. The corrections for finer meshes and for the largest basis are our DFT code's in both results, and are unchecked."]}, "run_times": {"this_calculation": ["VASP, G₀W₀@r²SCAN quasiparticle energies with their ground state, 2 runs (16 atoms, 2 k-points): 9.1 min (928 bands, 105 eV screening cutoff) and 10 min (880 bands, 100 eV screening cutoff) on 16 vCPUs (AMD EPYC).", "VASP, G₀W₀@r²SCAN quasiparticle energies with their ground state (16 atoms, 2 k-points, 1,680 bands, 165 eV screening cutoff): 11 min on 60 vCPUs (AMD EPYC).", "Together these used 16 vCPU-hours."]}}